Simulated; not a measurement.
{"formula": "BiCd2FeO6", "space_group": "P2_1/c", "property": "altermagnetism and spin splitting", "method": {"name": "r²SCAN+U (U = 2.5 eV on Fe)", "program": "dft", "known_error": "Its classing of a given order agreed with a second analysis for all 137 antiferromagnets in our tests, so it is as sure as the calculated order and structure."}, "notes": ["These values belong to the calculated collinear order, which may well not be the real one, and another order would have others.", "The values leave out spin–orbit coupling.", "The remaining notes are on the crystal's structure and ground state.", "In our tests on oxides, the gap in r²SCAN with a U missed measured ones by 0.5 eV on average, and was about as often too wide as too narrow.", "r²SCAN+U can choose the wrong magnetic order, or give one to a crystal that really has none."], "values": {"is_altermagnet": false, "largest_spin_moment_within_a_sphere_μB": 3.98, "best_other_order_less_best_altermagnet_meV_per_magnetic_atom": -8.7}, "structure": {"cell": {"a": 5.47, "b": 5.593, "c": 9.588, "beta": 124.26}, "sites": [["Bi", "2a", 0, 0, 0], ["Cd", "4e", 0.2659, 0.0485, 0.7523], ["Fe", "2d", 0.5, 0, 0.5], ["O", "4e", 0.1397, 0.0517, 0.2546], ["O", "4e", 0.2631, 0.6927, 0.0618], ["O", "4e", 0.3724, 0.2044, 0.0604]], "relaxed_in": "r²SCAN+U (U = 2.5 eV on Fe)", "starting_structure": "a calculated one from the Alexandria database"}, "ground_state": {"method": "r²SCAN+U", "program": "dft", "energy_above_hull_meV_per_atom": 15, "magnetic_order": "antiferromagnetic"}, "notes_on_the_results": {"notes": ["In the calculated order, spins are opposed in all of the Fe–Fe pairs at 5.47 Å and in half at 5.55 Å. The real crystal's pattern can be another.", "It isn't an altermagnet, since a translation takes one spin's atoms to the other's, which makes the two spins' bands the same at every k-point. Of the orders that were searched, the best altermagnet lies 8.7 meV per Fe higher. That compares the best order of each sort on the structure and k-points of the search's rougher runs, and so leaves out what each gains by relaxing. The two oppose about the same shares of the near pairs of spins, so a list of orders by those shares may show them as one."]}}